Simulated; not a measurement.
{"series": "Defects on In's site in InN, at a charge of +1, as scatterers of heat", "what_changes": "the guest", "about": "These values are gathered from the members' own records, and the series may have further members that aren't given here. A pair of members is compared in the methods that have both. The methods disagree on it if two put it in opposite orders, each by more than any stated margin, and it's otherwise too close to tell if one is within that margin. Signs are counted likewise. A percentage is null where the mean size is within the margin. Agreement between methods doesn't show that they're right.", "quantities": [{"quantity": "the thermal resistivity that 1e20 defects per cm³ add at 300 K, in m K/kW", "methods_and_checks": ["Each value is from VASP's force constants in that method, our T-matrix for one defect, and phono3py's Boltzmann equation, with our own sum over the three lowest branches. HSE06 and PBEsol take part of their force constants from r²SCAN, so the three aren't independent. Scattering by free carriers is left out, and for dopants that give them the measured added resistivity is typically four times r²SCAN's. For other impurities r²SCAN's is typically off by a factor of 1.6, either way. Both missed our pass mark of 1.5. Defects nearly always lower the conductivity, so the tally of signs says little here."], "members": [{"member": "B", "note": "In r²SCAN the guest has moved 0.6 Å off the site of the In that it replaces, so it isn't a plain substitution.", "r²SCAN": 15.0, "HSE06": 13.5, "PBEsol": 16.8}, {"member": "C", "note": "It's rough in HSE06, for a reason that its own record gives. In r²SCAN the guest has moved 0.7 Å off the site of the In that it replaces, so it isn't a plain substitution.", "r²SCAN": 33.3, "HSE06": 39.8, "PBEsol": 33.6}, {"member": "Si", "r²SCAN": 8.9, "HSE06": 8.06, "PBEsol": 8.9}, {"member": "Ti", "r²SCAN": 6.81, "HSE06": 6.27, "PBEsol": 7.03}, {"member": "Ge", "r²SCAN": 6.49, "HSE06": 5.9, "PBEsol": 6.43}, {"member": "Zr", "r²SCAN": 3.8, "HSE06": 3.58, "PBEsol": 3.88}, {"member": "Sn", "r²SCAN": 1.9, "HSE06": 1.81, "PBEsol": 1.83}, {"member": "Hf", "r²SCAN": 2.36, "HSE06": 2.26, "PBEsol": 2.51}], "agreement": {"all methods": {"on_each_member's_sign": {"agree": 8, "disagree": 0}, "on_each_pair's_order": {"agree": 28, "disagree": 0}}, "HSE06 against r²SCAN": {"on_each_member's_sign": {"agree": 8, "disagree": 0}, "on_each_pair's_order": {"agree": 28, "disagree": 0}, "mean_difference": 0.328, "mean_absolute_difference_as_percent_of_the_mean_size": 13.2, "mean_absolute_difference_in_changes_between_members_as_percent_of_their_mean_size": 20.6}, "PBEsol against r²SCAN": {"on_each_member's_sign": {"agree": 8, "disagree": 0}, "on_each_pair's_order": {"agree": 28, "disagree": 0}, "mean_difference": 0.303, "mean_absolute_difference_as_percent_of_the_mean_size": 3.4, "mean_absolute_difference_in_changes_between_members_as_percent_of_their_mean_size": 5.2}}}, {"quantity": "the fall in the conductivity, as a mean over directions, at 300 K with 1e20 defects per cm³, in per cent", "methods_and_checks": ["Each value is from VASP's force constants in that method, our T-matrix for one defect, and phono3py's Boltzmann equation, with our own sum over the three lowest branches. HSE06 and PBEsol take part of their force constants from r²SCAN, so the three aren't independent. Scattering by free carriers is left out, and for dopants that give them the measured added resistivity is typically four times r²SCAN's. For other impurities r²SCAN's is typically off by a factor of 1.6, either way. Both missed our pass mark of 1.5. Defects nearly always lower the conductivity, so the tally of signs says little here."], "members": [{"member": "B", "note": "In r²SCAN the guest has moved 0.6 Å off the site of the In that it replaces, so it isn't a plain substitution.", "r²SCAN": 63.1, "HSE06": 63.3, "PBEsol": 64.7}, {"member": "C", "note": "It's rough in HSE06, for a reason that its own record gives. In r²SCAN the guest has moved 0.7 Å off the site of the In that it replaces, so it isn't a plain substitution.", "r²SCAN": 79.1, "HSE06": 83.6, "PBEsol": 78.5}, {"member": "Si", "r²SCAN": 50.3, "HSE06": 50.7, "PBEsol": 49.1}, {"member": "Ti", "r²SCAN": 43.7, "HSE06": 44.5, "PBEsol": 43.3}, {"member": "Ge", "r²SCAN": 42.5, "HSE06": 43.0, "PBEsol": 41.1}, {"member": "Zr", "r²SCAN": 30.2, "HSE06": 31.4, "PBEsol": 29.7}, {"member": "Sn", "r²SCAN": 17.8, "HSE06": 18.8, "PBEsol": 16.6}, {"member": "Hf", "r²SCAN": 21.2, "HSE06": 22.4, "PBEsol": 21.4}], "agreement": {"margin": 1.0, "all methods": {"on_each_member's_sign": {"agree": 8, "disagree": 0}, "on_each_pair's_order": {"agree": 28, "disagree": 0}}, "HSE06 against r²SCAN": {"on_each_member's_sign": {"agree": 8, "disagree": 0}, "on_each_pair's_order": {"agree": 28, "disagree": 0}, "mean_difference": 1.22, "mean_absolute_difference_as_percent_of_the_mean_size": 2.8, "mean_absolute_difference_in_changes_between_members_as_percent_of_their_mean_size": 5.2}, "PBEsol against r²SCAN": {"on_each_member's_sign": {"agree": 8, "disagree": 0}, "on_each_pair's_order": {"agree": 28, "disagree": 0}, "mean_difference": -0.437, "mean_absolute_difference_as_percent_of_the_mean_size": 2.0, "mean_absolute_difference_in_changes_between_members_as_percent_of_their_mean_size": 4.4}}}, {"quantity": "the guest's mean stiffness against being moved alone, as a change in per cent from that of the atom that it replaces", "methods_and_checks": ["Each value is from VASP's force constants in that method, our T-matrix for one defect, and phono3py's Boltzmann equation, with our own sum over the three lowest branches. HSE06 and PBEsol take part of their force constants from r²SCAN, so the three aren't independent. Scattering by free carriers is left out, and for dopants that give them the measured added resistivity is typically four times r²SCAN's. For other impurities r²SCAN's is typically off by a factor of 1.6, either way. Both missed our pass mark of 1.5."], "members": [{"member": "B", "note": "In r²SCAN the guest has moved 0.6 Å off the site of the In that it replaces, so it isn't a plain substitution.", "r²SCAN": 38.0, "HSE06": 42.0, "PBEsol": 40.0}, {"member": "C", "note": "It's rough in HSE06, for a reason that its own record gives. In r²SCAN the guest has moved 0.7 Å off the site of the In that it replaces, so it isn't a plain substitution.", "r²SCAN": 96.0, "HSE06": 108.0, "PBEsol": 103.0}, {"member": "Si", "r²SCAN": 66.0, "HSE06": 65.0, "PBEsol": 66.0}, {"member": "Ti", "r²SCAN": 57.0, "HSE06": 55.0, "PBEsol": 57.0}, {"member": "Ge", "r²SCAN": 53.0, "HSE06": 52.0, "PBEsol": 50.0}, {"member": "Zr", "r²SCAN": 59.0, "HSE06": 58.0, "PBEsol": 60.0}, {"member": "Sn", "r²SCAN": 43.0, "HSE06": 43.0, "PBEsol": 40.0}, {"member": "Hf", "r²SCAN": 78.0, "HSE06": 76.0, "PBEsol": 80.0}], "agreement": {"margin": 2.0, "all methods": {"on_each_member's_sign": {"agree": 8, "disagree": 0}, "on_each_pair's_order": {"agree": 26, "disagree": 0, "too_close_to_tell": 2}}, "HSE06 against r²SCAN": {"on_each_member's_sign": {"agree": 8, "disagree": 0}, "on_each_pair's_order": {"agree": 26, "disagree": 0, "too_close_to_tell": 2}, "mean_difference": 1.12, "mean_absolute_difference_as_percent_of_the_mean_size": 4.7, "mean_absolute_difference_in_changes_between_members_as_percent_of_their_mean_size": 21.1}, "PBEsol against r²SCAN": {"on_each_member's_sign": {"agree": 8, "disagree": 0}, "on_each_pair's_order": {"agree": 26, "disagree": 0, "too_close_to_tell": 2}, "mean_difference": 0.75, "mean_absolute_difference_as_percent_of_the_mean_size": 3.7, "mean_absolute_difference_in_changes_between_members_as_percent_of_their_mean_size": 16.4}}}]}